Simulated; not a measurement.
{"formula": "KTlCo2Cl6", "space_group": "C2/c", "property": "altermagnetism and spin splitting", "method": {"name": "r²SCAN+U+rVV10 (U = 2.3 eV on Co)", "program": "dft", "known_error": "Its classing of a given order agreed with a second analysis for all 137 antiferromagnets in our tests, so it is as sure as the calculated order and structure."}, "notes": ["These values belong to the calculated collinear order, which may well not be the real one, and another order would have others.", "The values leave out spin–orbit coupling.", "The remaining notes are on the crystal's structure and ground state.", "In our tests on five chlorides and bromides, the gap in r²SCAN with a U was up to 1.5 eV too narrow.", "r²SCAN+U+rVV10 can choose the wrong magnetic order, or give one to a crystal that really has none."], "caution": "Some of these results are doubtful; see the notes after them.", "values": {"is_altermagnet": false, "largest_spin_moment_within_a_sphere_μB": 2.57, "best_other_order_less_best_altermagnet_meV_per_magnetic_atom": -0.1}, "structure": {"cell": {"a": 13.836, "b": 11.799, "c": 7.191, "beta": 104.99}, "sites": [["K", "4e", 0, 0.1045, 0.25], ["Tl", "4e", 0, 0.6847, 0.25], ["Co", "8f", 0.2146, 0.4119, 0.243], ["Cl", "8f", 0.1176, 0.0974, 0.6655], ["Cl", "8f", 0.1546, 0.2418, 0.1348], ["Cl", "8f", 0.1472, 0.4574, 0.5005]], "relaxed_in": "r²SCAN+U+rVV10 (U = 2.3 eV on Co)", "starting_structure": "a calculated one from the Alexandria database"}, "ground_state": {"method": "r²SCAN+U+rVV10", "program": "dft", "energy_above_hull_meV_per_atom": 65, "magnetic_order": "antiferromagnetic"}, "notes_on_the_results": {"notes": ["In the calculated order, spins are opposed in all of the Co–Co pairs at 4.15 Å and in all at 5.23 Å. The real crystal's pattern can be another.", "It isn't an altermagnet, since an inversion takes one spin's atoms to the other's, which makes the two spins' bands the same at every k-point. Of the orders that were searched, the best altermagnet lies within 0.5 meV per Co of it, which is too close to rank. That compares the best order of each sort on the structure and k-points of the search's rougher runs, and so leaves out what each gains by relaxing.", "The remaining notes are on the crystal's structure and ground state.", "The crystal's relaxation moved far from the starting structure."]}}